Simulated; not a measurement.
{"formula": "MgSnF4", "space_group": "C2/c", "property": "spin–orbit splittings at the band edges", "method": {"name": "r²SCAN with spin–orbit coupling", "program": "dft", "known_error": "In our tests on 11 semiconductors with no atom heavier than tellurium, r²SCAN's split-off energies were typically 5% under the measured ones (in Carrier and Wei, arXiv:cond-mat/0403409), while its gaps are usually too narrow, and its spin splittings have had only one test against measurement (Sakano et al., arXiv:1205.3005)."}, "notes": ["The bands, and so the gap, were made self-consistent with spin–orbit coupling, with no atom moved.", "The crystal has an inversion, which with time reversal keeps every level twofold, so no band's spins are split.", "Coordinates of k are in the reciprocal axes of the conventional cell.", "The remaining notes are on the crystal's structure and ground state.", "The gap of a halide in r²SCAN is typically 25 to 35% too narrow, by our tests."], "caution": "The crystal's structure or ground state is in some doubt; see the notes after the results.", "structure": {"cell": {"a": 11.641, "b": 5.588, "c": 5.428, "beta": 109.65}, "sites": [["Mg", "4e", 0, 0.1736, 0.25], ["Sn", "4c", 0.25, 0.25, 0], ["F", "8f", 0.1007, 0.0724, 0.6237], ["F", "8f", 0.1268, 0.399, 0.2451]], "relaxed_in": "r²SCAN", "starting_structure": "a calculated one from the Alexandria database"}, "values": {"r²SCAN_gap_without_the_coupling_eV": 3.77, "r²SCAN_gap_with_the_coupling_eV": 3.73, "valence_top_at": "near k = (0.5, 0, 0.12)", "conduction_bottom_at": "zone-boundary point k = (1, 0, 0)", "valence_spin_splitting_meV": 0, "valence_spin_splitting_coefficient_α_eV_Å": 0, "conduction_spin_splitting_meV": 0, "conduction_spin_splitting_coefficient_α_eV_Å": 0}, "ground_state": {"method": "r²SCAN", "program": "dft", "energy_above_hull_meV_per_atom": 133, "magnetic_order": "none"}, "notes_on_the_results": {"notes": ["Without the coupling, neither edge is a threefold level that lies clear of the other bands, so no split-off energy is given.", "The remaining notes are on the crystal's structure and ground state.", "Another structure of this formula, one from Alexandria in space group P-1, lies 105 meV per atom below the crystal."]}, "run_times": {"this_property": ["r²SCAN+SOC single point with band energies (12 atoms, 60 k-points, with a search for the band edges over many further k-points): 12 s on 16 vCPUs (AMD EPYC)."]}}